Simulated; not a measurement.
{"formula": "CoSnS", "space_group": "P2_1/c", "property": "electric field gradients and quadrupole couplings", "method": {"name": "r²SCAN", "program": "dft", "known_error": "In our tests on 74 crystals, 83 quadrupole couplings of various elements lay typically 10% from the measured ones, and within 25% four times in five, though small ones can be far off."}, "notes": ["The gradients are for atoms at rest. Vzz is the tensor's principal value of largest size. A coupling is the size of eQVzz/h, for the isotope's tabulated quadrupole moment Q (Stone, IAEA, INDC(NDS)-0833, 2021).", "Spin–orbit coupling is left out, which can move the gradients at and beside Sn. In our tests it moved some heavy elements' by next to nothing, and Bi's in Bi₂Se₃ by over half.", "The remaining notes are on the crystal's structure and ground state.", "r²SCAN puts the magnetic metals Cr, Fe and Co too low in energy beside many of their compounds, so this crystal's energy above the hull may be too high."], "caution": "The crystal's structure or ground state is in some doubt; see the notes after the results.", "structure": {"cell": {"a": 6.027, "b": 5.924, "c": 6.02, "beta": 112.75}, "sites": [["Co", "4e", 0.1923, 0.0201, 0.192], ["Sn", "4e", 0.3534, 0.6351, 0.1282], ["S", "4e", 0.1436, 0.1373, 0.8278]], "relaxed_in": "r²SCAN", "starting_structure": "a guess, made by putting other elements into another crystal's structure, and relaxing or resizing it with learned potentials"}, "values": {"sites": {"Co": {"Vzz_1e21_V_per_m2": -4.98, "asymmetry": 0.29, "Vzz_axis": "towards a neighbouring S", "isotope": "59Co", "quadrupole_coupling_size_MHz": 50.6, "highest_NQR_line_MHz": 10.7}, "Sn": {"Vzz_1e21_V_per_m2": 19.5, "asymmetry": 0.64}, "S": {"Vzz_1e21_V_per_m2": 4.75, "asymmetry": 0.32, "isotope": "33S", "quadrupole_coupling_size_MHz": 7.97, "highest_NQR_line_MHz": 4.05}}}, "ground_state": {"method": "r²SCAN", "program": "dft", "energy_above_hull_meV_per_atom": 4, "magnetic_order": "none"}, "notes_on_the_results": {"notes": ["By Löwdin's projections, Co's d orbitals hold 7.98 electrons, and dxy + dx²−y² − (dxz + dyz)/2 − dz² is −0.16, with z along the axis of Vzz. These counts move charge from anions to cations, so they compare only between sites with like neighbours, and to about 0.03 electron. A positive imbalance makes Vzz more positive, but uneven p orbitals, which aren't counted, often outweigh it.", "The remaining notes are on the crystal's structure and ground state.", "An estimate puts this formula's other structure higher. It rests on a stored DFT result in the DFT code's r²SCAN+rVV10, shifted by a fit to the scale of the DFT code's r²SCAN. Only the shift depends on a structure that a learned potential relaxed.", "In r²SCAN, a gap as narrow as this crystal's is often half the real one, or less."]}, "run_times": {"this_property": ["r²SCAN single point with electric field gradients (12 atoms, 192 k-points): 22 s on 4 vCPUs (AMD EPYC).", "r²SCAN single point (12 atoms, 192 k-points): 39 s on 4 vCPUs (AMD EPYC).", "Together these used 4.1 vCPU-minutes."]}}